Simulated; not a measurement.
{"formula": "LaFe2B6", "space_group": "Immm", "property": "magnetic moments under pressure", "method": {"name": "r²SCAN, from cells of slightly less and more volume with the shape and atoms relaxed, at 0 K", "program": "dft", "known_error": "In our tests of r²SCAN on three strongly magnetic metals, the net moment's fall with pressure was within 12% of the measured one in two of them, but three times too small in YFe₂, and in 29 crystals whose d ln m/d ln V was 1 or more, another meta-GGA found no magnetic order in half, and typically differed by a factor of two in the rest."}, "notes": ["The remaining notes are on the crystal's structure and ground state.", "r²SCAN puts the magnetic metals Cr, Fe and Co too low in energy beside many of their compounds, so one that has been made can seem unstable, most of all where that element is among its competing phases.", "r²SCAN can give a metal moments that are too large, or that the real one lacks, and can choose the wrong order."], "caution": "The crystal's structure or ground state is in some doubt; see the notes after the results.", "values": {"log_moment_slope_with_log_volume": 2.99, "hydrostatic_bulk_modulus_GPa": 192}, "structure": {"cell": {"a": 3.129, "b": 6.533, "c": 8.307}, "sites": [["La", "2a", 0, 0, 0], ["Fe", "4j", 0.5, 0, 0.3424], ["B", "4h", 0, 0.1384, 0.5], ["B", "8l", 0, 0.2335, 0.3037]], "relaxed_in": "r²SCAN", "starting_structure": "a calculated one from the Alexandria database"}, "ground_state": {"method": "r²SCAN", "program": "dft", "energy_above_hull_meV_per_atom": 97, "magnetic_order": "antiferromagnetic"}, "notes_on_the_results": {"notes": ["With 2% less and more volume (steps of 0.02 in ln V), and the shape and atoms relaxed, in the same magnetic order, the pressure changes by +4.06 and −3.63 GPa, which is a bulk modulus of 192 GPa. Each 1% of volume changes a by 0.37%, b by 0.38% and c by 0.25%.", "The integral of the spin density's size, which is 0.49 μB per atom, changes by −5.72% when squeezed and by +6.25% when stretched, so d ln m/d ln V is 2.99.", "The remaining notes are on the crystal's structure and ground state.", "In its magnetic order, a distortion shifts atoms by up to 0.02 Å, which is averaged out in the structure that is given."]}, "run_times": {"this_property": ["r²SCAN relaxation in a fixed cell, 7 runs (18 atoms, 540 k-points, spin-polarised): from 33 s (2 steps) to 50 s (4 steps) on 16 vCPUs (AMD EPYC), summing to 4.7 min."]}}